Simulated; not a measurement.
{"formula": "Rb2NpF6", "space_group": "Cmcm", "property": "magnetic ground state among collinear orders", "method": {"name": "r²SCAN", "program": "dft", "known_error": "On compounds of Ce, Yb and the actinides in our tests, it told rightly whether a magnet has a net moment or is an antiferromagnet in 29 of 41, and gave moments to 30 of 43 that have no magnetic order."}, "notes": ["The moments are spins alone, and a site's is that within a sphere whose radius is about 0.4 of its atom's shortest bond.", "The values with spin–orbit coupling rest on a further run, with no atom moved and the spins started along c. All the others leave it out. A small change in an actinide's spin doesn't show that the coupling matters little.", "A partly filled 5f shell has several states in r²SCAN, and a calculation can end in one that is up to 0.1 eV per atom above the lowest, with another gap and another ranking of the magnetic orders.", "The moments on neptunium are the spins alone, without the orbital moment, which opposes the spin and is usually as large or larger. The real moments on neptunium, and their order, may be quite different, or they may vanish.", "r²SCAN puts the filled 5f levels of neptunium too high and the empty ones too low, so the real gap may be much wider than r²SCAN's, as it was by 1.5 to 2 eV in our tests of three dioxides.", "With spin–orbit coupling a gap in r²SCAN is usually too narrow, so it needn't be nearer the real one than the gap without."], "caution": "Some of these results are doubtful; see the notes after them.", "values": {"magnetic_order": "antiferromagnetic", "kind_of_order_is_decided_in_this_method": true, "net_moment_μB_per_formula_unit": 0.0, "site_moments_μB": {"Np": [2.58, -2.58]}, "with_spin_orbit": {"sizes_of_spin_moments_μB": {"Np": 2.44}}, "without_it_on_the_same_k_points": {"sizes_of_spin_moments_μB": {"Np": 2.58}}, "list_of_orders": [{"order": "the ground state's order (spins opposed in all of the Np–Np pairs at 3.92 Å, none at 6.94 Å and all at 7.10 Å)", "energy_meV_per_magnetic_atom": -1.6}, {"order": "spins opposed in all of the Np–Np pairs at 3.92 Å, 2/3 at 6.94 Å and half at 7.10 Å", "energy_meV_per_magnetic_atom": -1.6}, {"order": "spins opposed in all of the Np–Np pairs at 3.92 Å, 2/3 at 6.94 Å and none at 7.10 Å", "energy_meV_per_magnetic_atom": -1.6}, {"order": "spins opposed in half of the Np–Np pairs at 3.92 Å, 2/3 at 6.94 Å and half at 7.10 Å", "energy_meV_per_magnetic_atom": -0.8}, {"order": "parallel spins", "energy_meV_per_magnetic_atom": 0}]}, "structure": {"cell": {"a": 6.933, "b": 12.026, "c": 7.535}, "sites": [["Rb", "8f", 0, 0.1577, 0.0004], ["Np", "4c", 0, 0.4542, 0.25], ["F", "8f", 0, 0.3973, 0.5467], ["F", "8g", 0.1918, 0.3034, 0.25], ["F", "8g", 0.2016, 0.0129, 0.25]], "relaxed_in": "r²SCAN", "starting_structure": "a guess, made by putting other elements into another crystal's structure, and relaxing or resizing it with learned potentials"}, "ground_state": {"method": "r²SCAN", "program": "dft", "energy_above_hull_meV_per_atom": 0}, "notes_on_the_results": {"notes": ["By their coarse meshes of k-points, the list's energies can be several meV off.", "Spins are opposed in all of the Np–Np pairs at 3.92 Å. The spins form alternating (001) layers, 3.8 Å apart.", "This is the lowest state found from ten collinear starts. The list's distances and energies, per Np, are from rougher runs with fewer k-points, on the structure relaxed from parallel spins. With the full k-points, and relaxed only where that promised a gain, this state lies 1.6 meV per Np below parallel spins. Relaxing this order promised next to no gain, so its structure is the one to which the parallel start relaxed. The list leaves out further states, from −0.8 up.", "A run with spin–orbit coupling can settle in several states, so it was started both afresh and from the saved density of a run without the coupling. The start from the density gives the values with the coupling, since it ended 37 meV per Np atom below the fresh start, which had a gap of 1.42 eV. These starts can't rule out a still lower state. Each run that read the density was on the DFT code, and its time includes a repeat of the run that saved it."]}}